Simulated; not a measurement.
{"formula": "Ni2AuSn4", "space_group": "R-3m", "property": "phonon-limited electrical resistivity", "method": {"name": "Harmonic phonons and their coupling to the electrons by linear response in PBEsol, with spin–orbit coupling, and then the Boltzmann equation, whose result our own script scales to the converged plasma energy", "program": "dft", "known_error": "In our tests on 16 heavy metals it gave 0.6 to 1.3 times the measured resistivities, and typically 0.85 times."}, "notes": ["The mesh of phonons stands for a supercell 13 Å wide. The electrons' smearing of 0.4 eV, with which the phonons were calculated, can hide a weak charge-density wave. For the sums over the Fermi surface, the phonons and their coupling were interpolated onto a much denser mesh.", "The resistivity that is given without an axis is the inverse of the conductivity's mean over directions, the mean free path is a mean too, and the plasma energy a root mean square.", "The wire is a square one along the best of three directions at right angles, whose walls scatter every electron diffusely. Wires in other directions may differ: in our two tests on cubic metals, they gave up to 7% more in NiAl, and about twice as much in ReO₃.", "In our tests on 19 superconductors, which were without spin–orbit coupling, λ in PBEsol missed the value inferred from experiment by a factor of 1.4 on average.", "It's in PBEsol since we don't run r²SCAN's linear response with spin–orbit coupling."], "caution": "Some of these results are doubtful; see the notes after them.", "values": {"resistivity_300K_microohm_cm": 11, "resistivity_by_axis_300K_microohm_cm": {"a": 8.9, "c": 20}, "resistivity_rise_300K_percent_per_K": 0.35, "resistivity_77K_microohm_cm": 2.0, "resistivity_of_8nm_wire_along_best_of_three_axes_300K_microohm_cm": 21, "current_weighted_mean_free_path_300K_nm": 13, "drude_lifetime_300K_fs": 14, "electronic_thermal_conductivity_by_wiedemann_franz_300K_W_per_m_K": 67, "plasma_energy_eV": 5.7, "plasma_energy_by_axis_eV": {"a": 6.3, "c": 4.2}, "root_mean_square_fermi_speed_1e6_m_per_s": 0.78, "states_of_both_spins_at_fermi_level_per_eV_per_atom": 0.4, "electron_phonon_coupling_lambda": 0.3, "transport_electron_phonon_coupling": 0.3, "phonon_energy_below_which_half_of_the_transport_coupling_lies_meV": 13, "phonon_energy_below_which_half_of_the_resistivity_at_77K_lies_meV": 11}, "structure": {"cell": {"a": 4.236, "c": 26.616}, "sites": [["Ni", "6c", 0, 0, 0.0997], ["Au", "3a", 0, 0, 0], ["Sn", "6c", 0, 0, 0.2004], ["Sn", "6c", 0, 0, 0.3894]], "relaxed_in": "r²SCAN", "starting_structure": "a calculated one from the Materials Project"}, "ground_state": {"method": "r²SCAN", "program": "dft", "energy_above_hull_meV_per_atom": 0, "magnetic_order": "none"}, "notes_on_the_results": {"notes": ["The values aren't for the structure given, but for the one to which it relaxes again in PBEsol without spin–orbit coupling, where its volume is 1.4% smaller.", "In μΩ cm, the resistivity is 1207 times the transport coupling, λ_tr, over the square of the plasma energy in eV, times 0.97 for how fully 300 K excites the phonons, and times 0.99 for the rest: the current favours the states that scatter least, and the bands change within kT of the Fermi level. The rise with temperature and the value at 77 K are by Ziman's formula, which at 77 K lay 10 to 80% above the full Boltzmann equation in our tests.", "The mean free path isn't scaled to the converged plasma energy, and its convergence with the mesh for the Fermi surface wasn't checked. With an eighth of the points on the mesh for the Fermi surface, the resistivity comes out 1% lower, and the wire's differs by under 1%. The full mesh's density of states is within 3% of the converged one. The phonons' own mesh wasn't refined. At q = (0, 0, 1.5) and q = (0.5, 0, 0.5) in the reciprocal axes of the cell that is given, where a distortion would double the primitive cell, the phonons are merely interpolated, so an instability there could be missed."]}, "run_times": {"this_property": ["PBEsol single point, 2 runs (7 atoms): 3 s (81 k-points) and 8 s (722 k-points) on 4 vCPUs (AMD EPYC).", "PBEsol relaxation (7 atoms, 338 k-points, 5 steps): 9 s on 4 vCPUs (AMD EPYC).", "PBEsol+SOC DFPT electron–phonon coupling with its ground state, Boltzmann resistivity and Eliashberg equations (7 atoms, 432 k-points, 16-point q-mesh, 8,192-point fine k- and q-mesh): 41 min on 60 vCPUs (Intel Xeon).", "Together these used 41 vCPU-hours."]}}